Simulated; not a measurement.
{"formula": "Mn3Sn2Se2", "space_group": "R-3m", "property": "orbital make-up of the electronic states", "method": {"name": "r²SCAN, with Löwdin's projections of the states", "program": "our DFT code", "known_error": "In our tests on 61 crystals, our DFT code and VASP agreed within 0.05 eV on a centre and 1 point on a share nine times in ten, but another choice of orbitals often changes a share by 10 to 60% of itself, and typically moves a centre by 0.1 eV, or by 0.3 for an early metal's d and 0.7 for a metal's p."}, "notes": ["Our DFT code projects the states on free atoms' orbitals, made orthogonal by Löwdin's method, and our own script averages over energy, so counts and shares are approximate.", "A shell's centre is the mean energy of the middle 80% of its filled states, over all its element's atoms, and its marks are the means around their 10% and 90% points. Its count includes its share of the bonds, so a formally empty shell has one too.", "Energies are from the Fermi level, and states are counted down to −12 eV, or −17 for Sn 5s, Sn 5p and Se 4p. A shell may have gaps between its marks, so its centre is a mean and needn't be a level. Weight in a distant band can pull a mark far out, and the centre too.", "Densities of states are of both spins, and are converged to about 5%, except beside narrow peaks and in dips. Those at the Fermi level are averaged over about 0.1 eV, so beside a steep edge they take in its tail.", "The rest of the states lies in shells that aren't named, such as most elements' outer s, or in no orbital, as between the atoms. Most metals' empty p shells aren't projected on, so their neighbours' counts and shares take in part of that weight.", "These states are calculated without spin–orbit coupling, which would split Se 4p and Sn 5p.", "The remaining notes are on the crystal's structure and ground state.", "r²SCAN can give a metal moments that are too large, or that the real one lacks, and can choose the wrong order.", "r²SCAN's large moments on Mn made several metals' volumes over 5% too large in our tests."], "caution": "The crystal's structure or ground state is in some doubt; see the notes after the results.", "values": {"filled_shells": {"Mn 3d": {"electrons_per_atom": 5.6, "centre_eV": -3.24, "lower_mark_eV": -4.8, "upper_mark_eV": -1.3}, "Sn 5s": {"electrons_per_atom": 1.7, "centre_eV": -7.33, "lower_mark_eV": -8.7, "upper_mark_eV": -2.8}, "Sn 5p": {"electrons_per_atom": 2.8, "centre_eV": -2.95, "lower_mark_eV": -6.7, "upper_mark_eV": -0.5}, "Se 4p": {"electrons_per_atom": 4.6, "centre_eV": -4.14, "lower_mark_eV": -6.5, "upper_mark_eV": -1.9}}, "states_at_the_fermi_level_per_eV_per_atom": 0.43, "mean_states_per_eV_per_atom_in_ranges_from_the_fermi_level": {"−1.5 to 0 eV": 0.42, "−0.3 to 0 eV": 0.45, "0 to 0.3 eV": 0.48, "0 to 1.5 eV": 0.61}, "shares_at_the_fermi_level_percent": {"Mn 3d": 49, "Sn 5p": 29, "Se 4p": 11, "Sn 5s": 2, "the rest": 9}, "states_at_the_fermi_level_per_eV_per_atom_of_its_element": {"Mn 3d": 0.5, "Sn 5s": 0.027, "Sn 5p": 0.44, "Se 4p": 0.17}}, "structure": {"cell": {"a": 5.943, "c": 14.131}, "sites": [["Mn", "9d", 0.5, 0, 0.5], ["Sn", "3a", 0, 0, 0], ["Sn", "3b", 0, 0, 0.5], ["Se", "6c", 0, 0, 0.2886]], "relaxed_in": "r²SCAN", "starting_structure": "a calculated one from the Open Quantum Materials Database"}, "ground_state": {"method": "r²SCAN", "program": "our DFT code", "energy_above_hull_meV_per_atom": 238, "magnetic_order": "ferrimagnetic"}, "notes_on_the_results": {"notes": ["Within 1.5 eV of the Fermi level the density of states, per eV and atom and averaged over about 0.1 eV, is highest (1.09) at the upper end of that range. Within 1.5 eV of the Fermi level it is lowest (0.35) at −1.45 eV.", "The remaining notes are on the crystal's structure and ground state.", "In its magnetic order, a distortion strains the crystal by up to 0.8%, which is averaged out in the structure that is given."]}, "run_times": {"this_property": ["Our DFT code, r²SCAN single point with density of states (7 atoms, 8×8×8 k-mesh, 14×14×14 k-mesh for the density of states, spin-polarised): 77 s on 16 vCPUs (AMD EPYC)."]}}